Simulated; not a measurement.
{"material": "amorphous SiO₂/largely crystalline HfO₂ with an oxide layer of 50% Pa and 50% Ti, at 3.6×10¹⁴ cations/cm²", "family": "thinner and thicker dipole layers between amorphous silica and largely crystalline hafnia", "design": {"dopant": "Pa", "codopant": "Ti", "share": 50, "cations": 4}, "added_cations_1e14_per_cm2": {"Pa": 1.81, "Ti": 1.81}, "method": "Learned potentials made this structure. NEP89 quenched the two films, and PET-MAD relaxed them, and then, with every mass set to 25 u, melted the middle of the stack at 5000 K, held it at 3200 K for 4.5 ps, cooled it to 1400 K in 9 ps and then to 100 K, and relaxed it. r²SCAN at 500 eV (PAW, Γ point, dipole correction) then relaxed it for up to 12 steps, towards 0.12 eV/Å. Atoms tagged 0 stayed where the potentials put them, and those tagged 2 moved as one body. The undoped stacks' and crystalline oxides' values were calculated beforehand in the DFT code, with the same PAW files. A threshold shift is the vacuum step of a blank, which is the same stack with a layer of HfO₂, less this stack's. The blank's layer has as many cations as this one. What HSE06 adds to the blank is taken from a blank with eight. No cell was tested for whether bonds still join the silica to the hafnia.", "check_against_measurements": "At this dose the method failed its check. With La, Al and Y, mean shifts from the blank were 0.165 V off, where predicting no shift gives 0.166, though the three came out in the measured order. From the stack with no layer, which wasn't the check's zero, they were 0.05 V off. The measured values were interpolated or scaled from other doses, and the other elements and quantities are unchecked at this one. No measured shift was compared for Pa. Measured with Ti alone, in other stacks: about +0.25 V for 1 nm of its oxide (Maeng et al., Applied Physics Letters 96, 082905, 2010).", "limits": "There is no silicon channel, gate metal or fixed charge, and the layer was put at the interface by hand. The potentials have no explicit long-range electrostatics. PET-MAD's energies favour large dipoles more than r²SCAN's do, so it probably exaggerates differences between layers. The slab's free faces can set its gap. The melt's height is fixed by an assumed volume for each oxide, which the added thickness mostly repeats.", "note": "This is one small glass. Its step scatters from glass to glass by 0.6 to 1.2 V, depending on the layer, so only the mean of many is a prediction. A state's shares are as the DFT code divides it among the atoms, and another division would give other shares.", "zero_of_the_shifts": "The blank only adds HfO₂ to HfO₂, which should shift nothing, yet its vacuum step lies 0.21 ± 0.05 V from that of the stack with no layer, for an unknown cause. So the zero of these shifts is unsure by about that much, and those from the blank were mostly more negative than the measured ones. This layer's mean shift is negative from the blank and positive from the stack with no layer, so the calculation doesn't show which way it moves a threshold.", "threshold_shift_of_all_cells_V": {"mean": -0.113, "standard_error": 0.058, "cells": 128, "mean_from_the_stack_with_no_layer": 0.1}, "r2SCAN": {"vacuum_step_hafnia_less_silica_eV": -2.055, "slab_gap_eV": 2.554, "highest_filled_state_shares": {"Si": 0.03, "O": 0.95, "Hf": 0.01, "Pa": 0.0, "Ti": 0.0}, "lowest_empty_state_shares": {"Si": 0.0, "O": 0.1, "Hf": 0.01, "Pa": 0.89, "Ti": 0.0}, "threshold_shift_V": 0.823, "largest_force_left_eV_per_angstrom": 0.117, "dopants": {"Pa": {"effective_coordination_number": 5.26, "oxygen_bond_angstrom": 2.172, "share_of_its_oxygens_on_Si": 0.27, "share_of_its_oxygens_on_Hf": 0.64}, "Ti": {"effective_coordination_number": 4.52, "oxygen_bond_angstrom": 1.881, "share_of_its_oxygens_on_Si": 0.4, "share_of_its_oxygens_on_Hf": 0.5}}, "Si_O_Si_bridges": 41, "oxygens_on_one_Si": 14, "O_O_bonds": 0}, "structure_from_the_learned_potentials": {"cell_angstrom": [10.5, 10.5, 28.0], "elements": "Si Si O O Si O Si O Si Si O O O O O O Si O O Si O O Si O O O O O Si O O O O Si O O Si Si O O Si O Si Si O O Si Si O O O O O O Si O O O O O O O Si O O Si O Si Si O O Si O O O Hf Hf O Hf Hf O Hf Hf O O O O O O Hf O O O O O O O O O Hf Hf O O O Hf Hf O O O Hf O O O O Hf O Hf O O Hf Hf O Hf Hf Hf Hf O O O O O Hf O Hf O O O O O Hf O O O Hf Pa O Pa Ti Ti O O O O O O O O", "tags": "1010111100011110001000011011000000011001111000111010100111000110000100011122122211121221221112212221211211121222212111221211212111222211212111221111111111111", "positions_angstrom": [[10.466, 5.1, 10.902], [3.743, 7.962, 6.204], [8.185, 0.468, 14.628], [6.683, 7.696, 8.099], [10.488, 7.25, 15.365], [1.234, 7.893, 9.491], [8.098, 9.753, 11.164], [2.735, 5.63, 9.236], [7.82, 4.75, 7.257], [2.595, 2.684, 7.534], [5.491, 1.182, 6.371], [3.213, 0.466, 13.087], [3.338, 4.285, 12.88], [5.798, 0.194, 13.397], [6.827, 9.868, 10.116], [7.615, 5.301, 8.776], [2.109, 6.927, 8.514], [10.08, 1.79, 8.37], [6.214, 6.681, 10.56], [6.416, 6.373, 8.984], [4.412, 10.348, 8.333], [3.906, 3.559, 7.853], [4.159, 0.345, 6.796], [1.387, 5.58, 11.474], [7.671, 9.165, 12.632], [9.396, 4.462, 7.094], [5.772, 4.84, 12.464], [4.688, 0.531, 10.882], [6.806, 7.455, 6.488], [1.114, 6.364, 7.382], [6.284, 1.548, 8.867], [2.072, 2.208, 8.97], [2.573, 7.153, 5.352], [4.028, 4.717, 8.974], [5.128, 5.672, 8.321], [0.11, 3.876, 9.845], [10.088, 7.829, 9.584], [6.64, 1.864, 7.302], [7.368, 5.939, 6.232], [4.99, 2.447, 12.574], [7.111, 9.945, 13.945], [8.813, 9.544, 17.896], [10.305, 0.908, 12.13], [9.496, 8.738, 6.56], [3.752, 9.564, 5.904], [1.523, 3.654, 6.86], [4.627, 0.839, 12.488], [0.558, 2.36, 9.538], [4.43, 3.984, 10.355], [0.493, 5.216, 5.164], [0.673, 8.618, 14.937], [6.892, 3.44, 7.025], [9.771, 6.328, 10.081], [9.544, 8.254, 8.121], [1.056, 6.641, 5.79], [9.284, 8.826, 10.564], [8.934, 6.927, 15.051], [0.618, 1.542, 10.898], [3.296, 7.754, 7.769], [2.926, 1.389, 6.643], [8.011, 1.134, 6.904], [8.784, 0.686, 11.532], [4.575, 3.87, 11.936], [10.473, 7.84, 5.607], [5.292, 7.533, 5.872], [9.605, 1.288, 6.876], [10.063, 10.273, 6.494], [5.54, 0.261, 9.541], [0.107, 3.94, 6.156], [7.954, 8.522, 6.017], [10.096, 2.412, 5.768], [6.314, 6.385, 12.166], [0.546, 5.978, 14.376], [7.952, 7.243, 17.972], [1.846, 4.049, 21.019], [8.565, 0.548, 22.401], [6.945, 9.117, 17.334], [4.564, 7.554, 20.825], [3.319, 0.55, 22.41], [5.98, 2.3, 21.3], [8.539, 3.964, 14.669], [4.952, 7.58, 14.949], [2.178, 5.95, 13.199], [9.816, 4.053, 20.814], [3.276, 1.984, 18.238], [9.815, 0.551, 20.818], [4.615, 2.304, 22.777], [0.515, 9.291, 19.165], [4.564, 0.554, 20.822], [0.732, 5.8, 21.3], [0.102, 3.458, 16.519], [0.235, 7.076, 16.954], [8.626, 1.651, 17.418], [9.814, 7.552, 20.815], [1.845, 7.552, 21.02], [5.768, 2.242, 19.219], [9.863, 2.303, 22.774], [7.423, 9.301, 22.824], [7.422, 5.796, 22.829], [4.492, 0.456, 18.729], [5.98, 9.3, 21.302], [3.646, 5.894, 14.913], [7.791, 6.348, 12.734], [2.172, 2.301, 22.836], [9.878, 7.679, 18.589], [6.767, 2.441, 17.496], [3.349, 9.37, 18.543], [2.173, 9.301, 22.835], [0.75, 0.96, 16.804], [3.317, 7.551, 22.412], [7.094, 0.55, 21.009], [4.565, 4.058, 20.825], [1.844, 0.551, 21.022], [5.718, 5.872, 19.192], [0.732, 2.3, 21.304], [0.311, 2.294, 19.178], [10.188, 4.077, 18.454], [5.444, 7.572, 17.091], [9.864, 9.297, 22.775], [8.568, 7.547, 22.401], [2.098, 9.39, 13.734], [7.421, 2.298, 22.823], [10.157, 0.492, 18.433], [6.747, 5.731, 17.469], [0.731, 9.3, 21.303], [4.265, 7.644, 18.787], [7.095, 4.051, 21.01], [3.601, 8.894, 15.089], [6.264, 2.66, 15.567], [3.136, 6.06, 18.806], [7.091, 7.548, 21.017], [3.317, 4.05, 22.411], [9.863, 5.798, 22.772], [8.568, 4.048, 22.399], [0.131, 5.842, 19.213], [6.201, 5.652, 15.485], [4.614, 5.801, 22.786], [9.673, 4.681, 12.24], [2.171, 5.801, 22.831], [3.781, 4.223, 18.848], [8.056, 4.214, 17.901], [5.899, 9.196, 19.156], [4.616, 9.303, 22.781], [5.977, 5.798, 21.308], [9.402, 2.113, 15.247], [5.165, 4.125, 17.368], [4.796, 4.062, 15.031], [1.908, 2.51, 16.991], [9.004, 5.484, 13.765], [10.278, 1.987, 13.383], [6.669, 8.953, 15.215], [0.523, 10.117, 12.69], [3.031, 2.946, 15.651], [1.88, 4.024, 18.086], [5.995, 0.467, 17.305], [2.532, 7.781, 12.753], [5.379, 7.368, 13.026]]}, "structure_after_r2SCAN": {"cell_angstrom": [10.5, 10.5, 28.0], "elements": "Si Si O O Si O Si O Si Si O O O O O O Si O O Si O O Si O O O O O Si O O O O Si O O Si Si O O Si O Si Si O O Si Si O O O O O O Si O O O O O O O Si O O Si O Si Si O O Si O O O Hf Hf O Hf Hf O Hf Hf O O O O O O Hf O O O O O O O O O Hf Hf O O O Hf Hf O O O Hf O O O O Hf O Hf O O Hf Hf O Hf Hf Hf Hf O O O O O Hf O Hf O O O O O Hf O O O Hf Pa O Pa Ti Ti O O O O O O O O", "tags": "1010111100011110001000011011000000011001111000111010100111000110000100011122122211121221221112212221211211121222212111221211212111222211212111221111111111111", "positions_angstrom": [[10.384, 5.097, 10.827], [3.743, 7.962, 6.204], [7.948, 0.455, 14.597], [6.683, 7.696, 8.099], [10.286, 7.302, 15.255], [1.219, 7.88, 9.502], [8.027, 9.743, 11.125], [2.741, 5.636, 9.25], [7.82, 4.75, 7.257], [2.595, 2.684, 7.534], [5.491, 1.182, 6.371], [3.041, 0.517, 12.967], [3.283, 4.383, 12.821], [5.61, 0.164, 13.332], [6.749, 9.833, 10.098], [7.615, 5.301, 8.776], [2.109, 6.927, 8.514], [10.08, 1.79, 8.37], [6.11, 6.7, 10.53], [6.416, 6.373, 8.984], [4.412, 10.348, 8.333], [3.906, 3.559, 7.853], [4.159, 0.345, 6.796], [1.297, 5.567, 11.42], [7.563, 9.17, 12.593], [9.396, 4.462, 7.094], [5.725, 4.845, 12.443], [4.638, 0.609, 10.833], [6.806, 7.455, 6.488], [1.114, 6.364, 7.382], [6.284, 1.548, 8.867], [2.072, 2.208, 8.97], [2.573, 7.153, 5.352], [4.028, 4.717, 8.974], [5.128, 5.672, 8.321], [0.088, 3.914, 9.748], [10.07, 7.844, 9.581], [6.64, 1.864, 7.302], [7.368, 5.939, 6.232], [4.843, 2.474, 12.607], [6.92, 9.918, 13.875], [8.429, 9.643, 17.766], [10.166, 0.955, 12.084], [9.496, 8.738, 6.56], [3.752, 9.564, 5.904], [1.523, 3.654, 6.86], [4.482, 0.869, 12.422], [0.55, 2.391, 9.514], [4.419, 3.95, 10.336], [0.493, 5.216, 5.164], [0.517, 8.64, 14.818], [6.892, 3.44, 7.025], [9.704, 6.35, 10.053], [9.544, 8.254, 8.121], [1.056, 6.641, 5.79], [9.236, 8.83, 10.559], [8.746, 6.972, 14.903], [0.526, 1.646, 10.92], [3.296, 7.754, 7.769], [2.926, 1.389, 6.643], [8.011, 1.134, 6.904], [8.663, 0.706, 11.463], [4.524, 3.892, 11.908], [10.473, 7.84, 5.607], [5.292, 7.533, 5.872], [9.605, 1.288, 6.876], [10.063, 10.273, 6.494], [5.513, 0.274, 9.522], [0.107, 3.94, 6.156], [7.954, 8.522, 6.017], [10.096, 2.412, 5.768], [6.208, 6.405, 12.12], [0.372, 6.015, 14.305], [7.585, 7.333, 17.856], [1.377, 4.152, 20.883], [8.096, 0.651, 22.265], [6.569, 9.209, 17.235], [4.095, 7.657, 20.689], [2.85, 0.653, 22.274], [5.51, 2.403, 21.164], [8.297, 4.026, 14.501], [4.682, 7.632, 14.845], [2.02, 5.993, 13.141], [9.347, 4.156, 20.678], [2.863, 2.062, 18.091], [9.346, 0.654, 20.682], [4.146, 2.407, 22.641], [0.111, 9.4, 19.041], [4.095, 0.657, 20.686], [0.263, 5.903, 21.164], [-0.26, 3.57, 16.4], [-0.065, 7.188, 16.861], [8.253, 1.756, 17.335], [9.344, 7.655, 20.679], [1.376, 7.655, 20.884], [5.31, 2.365, 19.09], [9.394, 2.406, 22.639], [6.954, 9.404, 22.688], [6.953, 5.899, 22.693], [4.082, 0.546, 18.587], [5.51, 9.403, 21.166], [3.394, 5.957, 14.867], [7.715, 6.43, 12.593], [1.703, 2.404, 22.7], [9.502, 7.778, 18.454], [6.405, 2.526, 17.413], [2.946, 9.468, 18.375], [1.704, 9.404, 22.699], [0.325, 1.089, 16.631], [2.848, 7.654, 22.276], [6.625, 0.653, 20.873], [4.096, 4.161, 20.689], [1.375, 0.654, 20.886], [5.291, 5.939, 19.068], [0.263, 2.403, 21.168], [-0.101, 2.39, 19.056], [9.798, 4.172, 18.317], [5.092, 7.637, 16.982], [9.395, 9.4, 22.639], [8.099, 7.65, 22.265], [1.936, 9.433, 13.627], [6.952, 2.401, 22.688], [9.773, 0.594, 18.292], [6.386, 5.822, 17.385], [0.262, 9.403, 21.167], [3.851, 7.742, 18.635], [6.626, 4.154, 20.874], [3.408, 9.019, 15.021], [6.047, 2.738, 15.476], [2.756, 6.142, 18.604], [6.622, 7.651, 20.881], [2.848, 4.153, 22.275], [9.394, 5.901, 22.636], [8.098, 4.151, 22.264], [-0.285, 5.936, 19.087], [5.918, 5.71, 15.398], [4.145, 5.904, 22.65], [9.563, 4.663, 12.147], [1.702, 5.904, 22.695], [3.412, 4.311, 18.696], [7.69, 4.308, 17.802], [5.472, 9.29, 19.034], [4.147, 9.406, 22.645], [5.508, 5.901, 21.172], [9.029, 2.188, 15.15], [4.822, 4.19, 17.22], [4.53, 4.122, 14.941], [1.518, 2.643, 16.837], [8.868, 5.523, 13.637], [10.068, 1.964, 13.393], [6.432, 8.944, 15.137], [0.376, 10.132, 12.577], [2.704, 3.094, 15.547], [1.498, 4.107, 17.984], [5.626, 0.561, 17.203], [2.432, 7.805, 12.705], [5.234, 7.362, 12.959]]}, "run_times": ["melt and quench of 2 cells with the learned potential PET-MAD, 64 runs (157 atoms): 2,881 to 5,072 s each on 4 vCPUs (AMD EPYC, Intel Xeon).", "r²SCAN relaxation, 128 runs (157 atoms): 194 to 1,286 s each on 16 vCPUs (AMD EPYC, Intel Xeon).", "HSE06 single point, 4 runs (157 atoms): 409 to 692 s each on 16 vCPUs (AMD EPYC)."]}